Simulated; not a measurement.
{"formula": "Ba2Bi2O5", "space_group": "P2_1/c", "property": "barrier to an ion's migration", "of": {"ion": "Ba", "charge": 2, "mechanism": "vacancy", "path": "the easiest"}, "method": {"name": "r²SCAN in a supercell, on paths from nudged elastic bands in the learned potential PET-MAD", "program": "The DFT code, with UPET 0.3.1 and ASE 3.30 for the paths", "known_error": "For doubly charged ions in crystals without moments we have compared only four barriers with measurements, which plain r²SCAN missed by 0.1 to 0.3 eV, three of them too low."}, "notes": ["The barrier is the least energy, above the lowest form of one isolated vacancy, at which the hops that were found join into an endless path. The energy to make the vacancy, its binding to other defects, and zero-point motion are left out.", "The supercell has 72 atoms and repeats every 11.6 Å, with the crystal's lattice held. The vacancy is made by removing Ba²⁺, against a uniform background charge, so no polaron goes with it.", "The potential's own values and the size corrections come from structures that the learned potential PET-MAD relaxed and DFT didn't. The potential was trained on r²SCAN, and has no notion of charge.", "Each energy has its own size correction, for the strain between the defect and its periodic copies, which the potential finds in a cell of 288 atoms. By a sum over point charges, the charge's interaction with its copies makes the barrier too high by about 0.7 eV divided by the static permittivity, which wasn't calculated.", "Fixed settings of the search for hops, unless a run says otherwise: BFGS relaxes the defect's forms to 0.015 eV/Å or for 150 steps, whichever comes first. A band starts with 5 to 9 images between its ends, and has springs of 1 eV/Å² and the improved tangent. FIRE moves it to 0.3 eV/Å or for 25 steps, and then, with its top image climbing and looser limits for the others, to 0.04 eV/Å or for 80 steps. A band that passes a resting place is split there. A top image that hasn't settled is then moved on its own, by BFGS. A hop is given up if its ends relax to other places, if over 0.12 eV/Å is left on its top image, or if an atom jumps over 2.2 Å between images. In a larger cell BFGS relaxes each form and saddle to 0.01 eV/Å or for 110 steps, with a saddle kept from moving along its band. Any band still running 120 minutes into the search is stopped, and so is any relaxation at 180 minutes.", "Fixed settings of DFT's correction of a hop: it takes up to 10 quasi-Newton steps, which start from the potential's force constants and move no atom over 0.2 Å. They end once the next is predicted to change the energy by under 0.02 eV, or 0.06 after the last that is allowed, and that change is added. A saddle whose first forces reach 0.15 eV/Å (rms) is also tested by a step off it, if any step is left.", "The values leave out spin–orbit coupling.", "The remaining notes are on the crystal's structure and ground state.", "With spin–orbit coupling a gap in r²SCAN is usually too narrow, so it needn't be nearer the real one than the gap without."], "caution": "Some of these results are doubtful; see the notes after them.", "structure": {"cell": {"a": 7.415, "b": 7.545, "c": 6.166, "beta": 100.36}, "sites": [["Ba", "4e", 0.3662, 0.0758, 0.2245], ["Bi", "4e", 0.1295, 0.6199, 0.2298], ["O", "2a", 0, 0, 0], ["O", "4e", 0.3091, 0.7316, 0.961], ["O", "4e", 0.3139, 0.0875, 0.7569]], "relaxed_in": "r²SCAN", "starting_structure": "a calculated one from the Materials Project"}, "values": {"barrier_eV": 1.1, "path_crosses_the_crystal": "in the bc plane", "hops_calculated_in_DFT": [{"between": "two Ba sites", "length_Å": 4.05, "direction": "in the bc plane", "saddle_above_the_lowest_form_eV": 1.1}, {"between": "two Ba sites", "length_Å": 3.86, "saddle_above_the_lowest_form_eV": 1.2}], "neighbours_of_the_moving_ion": {"at_the_limiting_saddle": "3 O at 2.43 to 2.65 Å, 2 more O at 2.87 to 3.59 Å and 2 Ba at 3.59 to 3.73 Å", "nearest_other_atom_there": "Bi at 3.68 Å", "nearest_O_there_had_they_not_moved": "1.86 to 2.52 Å", "nearest_O_when_it_is_on_its_lattice_site": "5 at 2.58 to 2.87 Å"}, "size_correction_in_the_barrier_eV": -0.08, "by_the_learned_potential_alone": {"barrier_eV": 1.16, "energies_along_the_limiting_hop_without_size_correction_eV": [0.0, 0.14, 0.53, 0.96, 1.25, 0.91, 0.44, 0.14, 0.01], "limiting_hop_bows_by_Å": 0.2}}, "ground_state": {"method": "r²SCAN", "program": "dft", "energy_above_hull_meV_per_atom": 0, "magnetic_order": "none"}, "notes_on_the_results": {"notes": ["The path that was followed crosses the crystal along c. With other hops, which only the potential followed here and puts no higher than the limiting one, a path crosses the crystal in the bc plane.", "On the potential's vacancy and saddle, r²SCAN found forces of 0.13 eV/Å (rms). Relaxing them in r²SCAN moved atoms by up to 0.12 Å. That took 1 step for the vacancy and 1 step for the saddle.", "Joining hops into one network in all three directions takes 5.65 eV without a size correction, by a calculation that rests partly on structures which only the potential relaxed. The search tries no hop longer than 6.3 Å, and the 5.65 eV hop is nearly that long, so it may have missed a lower path.", "In the supercell the potential has 1.25 eV for the saddle that limits its own easiest path, and on the same structures, with no atom moved, a second potential, PET-OMat, has 1.23 eV.", "The search follows a limited number of forms and hops, and can miss a lower path. Of 7 candidate hops, 6 were followed to a saddle.", "The remaining notes are on the crystal's structure and ground state.", "Learned potentials relaxed some other structures of this formula and put them higher, and DFT didn't calculate them, so one may still be lower.", "Without spin–orbit coupling, a wide gap in r²SCAN of an oxide of Bi is typically within about 10% of the measured edge of absorption."]}, "run_times": {"this_property": ["The learned potential PET-MAD, relaxations and nudged elastic bands for a vacancy's hops (71 atoms, at least 6 paths, minima and saddles relaxed again with 287 atoms): 4.3 min on 16 vCPUs (Intel Xeon).", "The learned potential PET-MAD, finite-difference Hessian to precondition DFT's steps, 3 runs (71 atoms): 48 to 53 s each on 4 vCPUs, summing to 2.5 min.", "r²SCAN single point, 6 runs (71 atoms, 1 k-point, charged cell): 43 to 64 s each on 4 vCPUs (AMD EPYC), summing to 5.5 min.", "Together these used 1.7 vCPU-hours."]}}